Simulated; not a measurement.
{"formula": "La2Cu2Zn", "space_group": "Cmmm", "property": "plasma frequency and Fermi velocity", "method": {"name": "r²SCAN", "program": "The DFT code and BoltzTraP2 26.3.1", "known_error": "In our tests on 28 metals, its plasma frequencies missed the measured ones by 13% in the median and were mostly too high, most of all in the magnets Fe and FeSn, at 1.7 and 2.6 times the measured."}, "notes": ["BoltzTraP2 interpolated the bands from 791 irreducible k-points. The sums over the Fermi surface are at 300 K, without spin–orbit coupling. The plasma frequency is Drude's, unscreened. All electrons are taken to have one mean free path λ, which isn't calculated. Correlations that make electrons heavier are left out."], "structure": {"cell": {"a": 4.093, "b": 14.441, "c": 3.865}, "sites": [["La", "4i", 0, 0.1221, 0], ["Cu", "4j", 0, 0.2977, 0.5], ["Zn", "2c", 0.5, 0, 0.5]], "relaxed_in": "r²SCAN", "starting_structure": "a calculated one, made by putting other elements into a structure from the Materials Project or the Crystallography Open Database and relaxing it with the learned potential PET-OMat"}, "values": {"plasma_frequency_eV": 3.96, "rms_fermi_velocity_1e5_m_per_s": 4.22, "resistivity_times_mean_free_path_1e-16_ohm_m2": 14.7, "lowest_plasma_frequency_eV": 3.49, "highest_plasma_frequency_eV": 4.49, "resistivity_times_mean_free_path_along_best_axis_1e-16_ohm_m2": 11.5, "resistivity_times_mean_free_path_along_worst_axis_1e-16_ohm_m2": 19.2}, "ground_state": {"method": "r²SCAN", "program": "dft", "energy_above_hull_meV_per_atom": 21, "magnetic_order": "none"}, "notes_on_the_results": {"notes": ["The plasma frequency is 4.49 eV along a, 3.83 along c and 3.49 along b, with a root mean square of 3.96. On their own k-mesh, these sums have 0.77 states per eV and atom at the Fermi level.", "The resistivity times λ is 11.5 × 10⁻¹⁶ Ω m² along a, 15.2 along c and 19.2 along b, with a harmonic mean of 14.7.", "The remaining notes are on the crystal's structure and ground state.", "The crystal's relaxation began in space group C2/m with 10 atoms in the primitive cell, and ended within 0.03 Å of the higher symmetry of space group Cmmm."]}, "run_times": {"this_property": ["r²SCAN single point with band energies, 4 runs (5 atoms, 400 k-points): from 12 s (bands at 132 k-points) to 23 s (bands at 320 k-points) on 4 vCPUs (AMD EPYC), summing to 68 s.", "r²SCAN single point with band energies (5 atoms, 400 k-points, bands at 791 k-points): 11 s on 16 vCPUs (AMD EPYC).", "BoltzTraP2, band interpolation and Boltzmann transport, 3 runs (5 atoms, 5 bands): from 4 s (132 irreducible k-points) to 6 s (791 irreducible k-points) on 4 vCPUs (Intel Xeon), summing to 14 s.", "Together these used 8.4 vCPU-minutes."]}}